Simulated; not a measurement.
{"material": "amorphous In₇₀Sn₃₀ oxide", "family": "amorphous oxide semiconductors", "design": {"base": "In", "second": "Sn", "second_percent": 30, "third": null, "third_percent": 0, "fourth": null, "fourth_percent": 0}, "nominal_atomic_percent": {"In": 26.42, "O": 62.26, "Sn": 11.32}, "method": "One cell of this glass, which learned potentials quenched from the melt and DFT then relaxed. One cell's values scatter about the glass's. Springs kept the hot anions from pairing. So fast a quench leaves more disorder than a real glass has, and the composition may really crystallise or unmix. VASP then calculated the cells in r²SCAN+rVV10 at one k-point, without spin. A cell counts as relaxed if no force is over 0.15 eV/Å. A learned potential proposes how the ions follow a strain or a field, and directions in which it slides are pinned. That can leave one cell's modulus a fifth too high. The moduli are Voigt's averages, an upper bound. Neighbours are counted within 1.32 times the cation's usual distance to its three nearest anions, and their means are over the cations. The mean bond length averages each kind of bond's median. The formation energy is from the elements' crystals and molecules, whose runs had their own cutoff and k-meshes, with no correction. The electrons' responses are plain r²SCAN's. ε∞ is from our DFT code, by perturbation theory on a 3×3×3 mesh, with the cells as VASP had relaxed them. The ions' part of κ is VASP's, with Born charges from a finite field at one k-point. The spectrum is VASP's, of independent electrons on a 3×3×3 mesh, with the empty bands raised by HSE06's shift. Tauc's line is fitted where α is 30,000 to 200,000 per cm, and no gap is given where it ends well below the cells' lowest transitions. The index is at 633 nm, from our DFT code's ε∞, with that spectrum's dispersion.", "check_against_measurements": {"summary": "Against measurements on dense films and bulk glasses of oxides and oxynitrides, this method's mean error, and its root-mean-square error in a change, were: density 1% low and 5% (45 cases); Young's modulus 18% low and 21% (29 cases); index 1% high and 3% (34 cases); dielectric constant κ 3% low and 37% (76 cases); Tauc gap 13% low and 23% (31 cases, and 1 with no value). Over amorphous materials of all sorts, they were 1% high and 2% for 50 bond lengths, and 1% high and 13% for 53 coordination numbers. No formation energy or thermal conductivity was compared. Those cases had ε∞ from VASP's finite field at one k-point, so the index and κ with our DFT code's ε∞ haven't been compared with measurements.", "properties": {"density": {"bar": "met", "least_change_taken_as_resolved": "12%"}, "Young's modulus": {"bar": "missed, with an error in a change of 21% (23% among films), against a bar of 11% and 64% for predicting no change", "least_change_taken_as_resolved": "26%"}, "refractive index": {"bar": "missed, with an error in a change of 4.1% among films, against a bar of 3.5% and 19% for predicting no change", "least_change_taken_as_resolved": "7%"}, "dielectric constant κ": {"bar": "missed, with an error in a change of 37% (45% among films), against a bar of 15% and 90% for predicting no change", "least_change_taken_as_resolved": "57%"}, "mean bond length": {"bar": "missed, with an error in a change of 2.7% among films, against a bar of 2% and 22% for predicting no change", "least_change_taken_as_resolved": "4%"}, "mean coordination number": {"bar": "missed, with an error in a change of 13% (15% among films), against a bar of 10% and 69% for predicting no change", "least_change_taken_as_resolved": "17%"}}}, "atoms_in_the_cell": {"In": 26, "O": 61, "Sn": 11}, "density_g_per_cm3": 6.91, "youngs_modulus_gpa": 118.018, "mean_coordination": 5.865, "mean_bond_length_angstrom": 2.139, "formation_energy_ev_per_atom": -1.772, "static_dielectric_constant": 16.455, "refractive_index": 2.231, "bulk_modulus_gpa": 114.354, "shear_modulus_gpa": 44.435, "electronic_dielectric_constant": 4.572, "hse06_gap_between_levels_at_gamma_ev": 1.985, "failures": [], "structure_from_the_learned_potential": {"cubic_cell_side_angstrom": 10.837, "positions_angstrom": {"In": [[2.138, 9.59, 0.012], [1.365, 2.115, 3.653], [9.756, 5.081, 2.353], [10.395, 7.349, 10.603], [10.078, 9.765, 8.782], [2.172, 7.424, 8.084], [0.903, 1.63, 9.415], [9.894, 0.804, 0.955], [7.097, 6.173, 0.804], [7.017, 2.624, 0.611], [3.983, 4.524, 3.127], [2.381, 1.376, 6.857], [6.763, 7.082, 8.155], [7.595, 9.58, 6.128], [8.975, 8.42, 2.922], [4.525, 9.751, 8.283], [9.43, 4.447, 9.816], [6.972, 9.801, 10.598], [5.681, 1.299, 5.704], [3.926, 6.66, 0.176], [4.167, 1.732, 9.885], [7.917, 1.473, 8.598], [4.412, 6.657, 5.855], [10.135, 2.763, 6.547], [0.115, 9.109, 5.522], [6.606, 4.21, 7.867]], "O": [[4.153, 0.155, 6.408], [8.033, 4.954, 3.602], [5.222, 2.598, 3.688], [8.092, 0.914, 10.627], [5.543, 5.408, 4.546], [10.509, 4.774, 5.911], [1.111, 3.085, 7.864], [5.429, 0.124, 9.697], [4.581, 8.698, 4.295], [8.747, 2.254, 4.977], [7.005, 0.438, 7.142], [2.661, 5.863, 9.493], [6.529, 9.007, 8.521], [5.577, 10.59, 1.902], [1.634, 10.158, 6.393], [1.572, 8.882, 3.972], [8.776, 3.377, 8.106], [5.035, 2.422, 0.858], [8.551, 10.213, 1.988], [0.819, 8.467, 9.228], [0.756, 7.226, 6.296], [3.927, 2.743, 7.812], [7.862, 5.737, 6.698], [6.441, 7.826, 6.047], [10.625, 2.692, 10.808], [2.614, 5.575, 6.815], [10.566, 0.912, 2.895], [9.265, 9.826, 4.622], [5.218, 5.484, 1.386], [2.628, 0.503, 8.808], [0.036, 5.318, 0.351], [10.132, 6.135, 8.715], [7.782, 2.174, 2.546], [9.021, 6.909, 1.484], [3.001, 6.399, 4.196], [2.99, 0.503, 0.704], [6.958, 7.717, 3.148], [9.989, 0.897, 8.095], [2.797, 2.837, 2.165], [8.257, 4.307, 0.796], [3.519, 8.166, 1.689], [0.867, 8.254, 1.188], [2.468, 3.796, 4.607], [2.49, 3.197, 10.168], [6.063, 8.067, 0.606], [0.295, 3.607, 2.546], [9.121, 7.228, 4.811], [0.775, 1.698, 5.574], [8.863, 8.827, 10.169], [2.553, 5.565, 1.604], [6.443, 3.177, 6.054], [5.18, 5.752, 7.704], [6.874, 0.033, 4.509], [9.352, 8.655, 7.092], [0.406, 6.243, 3.476], [7.402, 5.709, 9.562], [3.605, 8.355, 6.819], [6.388, 2.787, 9.354], [3.094, 0.61, 3.851], [3.515, 8.41, 9.675], [0.326, 10.732, 10.468]], "Sn": [[1.46, 3.928, 0.932], [1.412, 5.409, 5.108], [7.122, 3.297, 4.147], [7.254, 6.47, 4.753], [4.17, 1.204, 2.204], [2.75, 4.246, 8.337], [1.905, 7.341, 2.667], [3.102, 9.737, 5.057], [8.655, 0.676, 3.656], [9.75, 6.486, 6.773], [5.338, 8.729, 2.463]]}}, "structure_relaxed_by_dft": {"cubic_cell_side_angstrom": 10.817, "positions_angstrom": {"In": [[2.131, 9.569, 0.017], [1.36, 2.108, 3.649], [9.738, 5.065, 2.345], [10.368, 7.331, 10.584], [10.058, 9.752, 8.76], [2.162, 7.415, 8.065], [0.913, 1.628, 9.406], [9.878, 0.811, 0.958], [7.085, 6.154, 0.799], [7.002, 2.626, 0.618], [3.983, 4.509, 3.119], [2.377, 1.364, 6.838], [6.761, 7.08, 8.143], [7.566, 9.563, 6.123], [8.989, 8.401, 2.908], [4.52, 9.737, 8.271], [9.421, 4.425, 9.798], [6.963, 9.79, 10.599], [5.649, 1.301, 5.672], [3.932, 6.656, 0.166], [4.18, 1.742, 9.861], [7.876, 1.464, 8.587], [4.405, 6.635, 5.846], [10.109, 2.743, 6.551], [0.107, 9.089, 5.517], [6.59, 4.202, 7.852]], "O": [[4.144, 0.146, 6.405], [8.023, 4.949, 3.598], [5.215, 2.586, 3.682], [8.083, 0.922, 10.609], [5.534, 5.399, 4.521], [10.487, 4.751, 5.904], [1.102, 3.095, 7.864], [5.441, 0.136, 9.679], [4.569, 8.673, 4.274], [8.727, 2.244, 4.976], [6.989, 0.458, 7.104], [2.661, 5.854, 9.474], [6.523, 9.009, 8.488], [5.577, 10.571, 1.876], [1.62, 10.126, 6.408], [1.567, 8.866, 3.97], [8.738, 3.369, 8.096], [5.024, 2.419, 0.867], [8.531, 10.188, 1.977], [0.812, 8.449, 9.217], [0.755, 7.21, 6.286], [3.93, 2.743, 7.773], [7.843, 5.725, 6.675], [6.416, 7.81, 6.028], [10.606, 2.696, 10.787], [2.609, 5.558, 6.796], [10.545, 0.907, 2.899], [9.241, 9.816, 4.628], [5.211, 5.464, 1.388], [2.638, 0.503, 8.794], [0.049, 5.313, 0.352], [10.133, 6.104, 8.697], [7.774, 2.176, 2.543], [8.999, 6.892, 1.471], [2.995, 6.385, 4.187], [2.985, 0.493, 0.712], [6.956, 7.717, 3.132], [9.964, 0.905, 8.073], [2.792, 2.828, 2.16], [8.251, 4.297, 0.798], [3.508, 8.16, 1.678], [0.842, 8.248, 1.201], [2.467, 3.778, 4.597], [2.5, 3.196, 10.148], [6.04, 8.039, 0.59], [0.298, 3.591, 2.544], [9.115, 7.221, 4.794], [0.773, 1.692, 5.568], [8.838, 8.809, 10.144], [2.555, 5.567, 1.595], [6.411, 3.18, 6.041], [5.165, 5.749, 7.703], [6.841, 0.028, 4.485], [9.317, 8.621, 7.091], [0.403, 6.225, 3.464], [7.397, 5.699, 9.542], [3.593, 8.338, 6.793], [6.35, 2.79, 9.348], [3.096, 0.603, 3.864], [3.508, 8.399, 9.652], [0.325, 10.714, 10.451]], "Sn": [[1.47, 3.929, 0.935], [1.407, 5.39, 5.095], [7.117, 3.292, 4.15], [7.244, 6.468, 4.734], [4.164, 1.198, 2.205], [2.752, 4.24, 8.315], [1.9, 7.33, 2.662], [3.096, 9.703, 5.064], [8.63, 0.669, 3.65], [9.733, 6.466, 6.764], [5.331, 8.716, 2.451]]}}, "run_times": ["r²SCAN response to a field in our DFT code, 4 runs (98 atoms): 30 to 32 s each on one H100."]}